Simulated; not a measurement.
{"material": "amorphous Si₆₈Y₂₀Al₁₂ oxynitride with 60% N", "nominal_atomic_percent": {"Al": 4.97, "N": 35.16, "O": 23.44, "Si": 28.15, "Y": 8.28}, "how_its_cells_were_made": "The learned potential PET-MAD-S 1.6 cooled 6 melts of about 100 atoms (starting temperature 3800 to 4100 K) at 84 to 91 K/ps, with its pressure corrected to DFT's, to 45% of their starting temperature, and then to 300 K in a few ps. VASP, in r²SCAN+rVV10 without spin, then relaxed each glass's atoms and volume at 0 K. Springs kept the hot anions from pairing. So fast a quench leaves more disorder than a real glass has, and the composition may really crystallise or unmix.", "cell": "Number 6 of 6. One cell's values scatter about the glass's.", "atoms_in_the_cell": {"Al": 5, "N": 35, "O": 23, "Si": 28, "Y": 8}, "structure": {"method": "A learned potential's quench, last relaxed in r²SCAN+rVV10 by our DFT code.", "cubic_cell_side_angstrom": 10.646, "positions_angstrom": {"Al": [[7.44, 2.23, 5.17], [10.45, 5.28, 9.67], [8.98, 0.15, 9.66], [0.7, 4.74, 3.94], [3.03, 4.01, 3.5]], "N": [[8.82, 8.14, 2.27], [9.05, 0.37, 7.79], [5.02, 6.22, 10.52], [9.34, 6.45, 0.0], [0.85, 1.33, 6.34], [1.43, 3.14, 3.72], [6.24, 0.81, 5.51], [2.82, 9.47, 7.64], [0.5, 0.38, 3.57], [2.33, 5.63, 4.35], [4.3, 2.93, 10.56], [3.1, 4.6, 1.73], [4.72, 8.73, 9.4], [5.77, 4.7, 1.92], [4.56, 3.14, 3.95], [6.39, 3.15, 6.47], [10.29, 9.5, 5.8], [7.92, 5.57, 6.89], [7.99, 0.02, 1.78], [7.43, 8.86, 6.57], [5.29, 1.57, 8.27], [10.0, 4.93, 5.2], [10.32, 5.83, 2.76], [6.81, 4.18, 9.97], [2.62, 1.67, 1.86], [8.72, 9.1, 10.22], [3.32, 0.38, 10.11], [5.22, 0.6, 1.55], [3.63, 1.23, 6.06], [2.78, 6.57, 7.01], [6.96, 7.12, 9.24], [9.24, 3.06, 7.28], [4.73, 9.18, 5.67], [9.34, 7.89, 7.84], [5.85, 5.46, 4.91]], "O": [[5.49, 5.43, 7.78], [9.79, 3.77, 10.39], [4.56, 6.88, 2.75], [8.97, 1.36, 5.25], [7.26, 3.21, 3.73], [3.16, 9.75, 2.15], [1.94, 8.67, 9.82], [6.87, 9.35, 4.02], [2.65, 2.21, 8.34], [1.56, 3.16, 10.56], [6.92, 2.53, 1.21], [7.37, 0.87, 10.07], [7.9, 5.59, 3.2], [2.45, 3.78, 6.39], [6.49, 8.36, 1.03], [10.46, 2.33, 1.77], [1.28, 6.26, 9.82], [10.34, 1.16, 10.07], [3.03, 7.09, 1.08], [8.67, 7.25, 4.96], [2.25, 9.78, 5.07], [0.72, 7.85, 1.36], [10.45, 5.37, 7.92]], "Si": [[3.59, 0.34, 1.16], [6.78, 0.89, 1.01], [5.72, 7.8, 10.32], [3.95, 1.77, 9.26], [6.36, 4.87, 6.4], [4.29, 5.83, 1.44], [6.14, 5.59, 9.36], [8.61, 7.59, 9.49], [3.41, 10.1, 6.22], [8.03, 9.12, 1.14], [2.89, 3.16, 0.89], [9.92, 7.06, 1.58], [3.28, 9.57, 9.27], [2.59, 5.34, 5.97], [2.3, 2.17, 6.76], [9.2, 5.93, 4.1], [1.77, 7.4, 0.18], [5.27, 1.77, 6.62], [1.07, 1.79, 2.82], [6.33, 9.73, 5.5], [8.23, 7.25, 6.58], [9.79, 1.58, 6.71], [0.8, 10.62, 5.19], [9.07, 9.51, 7.01], [9.47, 4.65, 6.8], [5.86, 4.17, 3.67], [5.77, 3.58, 0.58], [0.1, 2.5, 0.16]], "Y": [[2.69, 7.94, 3.15], [6.58, 7.3, 3.31], [9.07, 10.07, 3.66], [4.49, 1.02, 3.69], [4.69, 7.65, 7.39], [1.14, 7.77, 7.76], [7.4, 2.49, 8.57], [8.38, 4.21, 1.58]]}}, "density": {"method": "The volume that VASP's r²SCAN+rVV10 gave after the learned potential's quench.", "known_error": "It was 4% from the measured density (root mean square) in 45 oxide glasses and dense films.", "g_per_cm3": 3.43}, "thermal_conductivity": {"method": "Calculated by the harmonic theory of Allen and Feldman, in r²SCAN+rVV10 without spin, by our plane-wave PAW DFT code. That relaxed the cell's atoms again at its volume, to 0.003 eV/Å, and found its force constants by perturbation theory, at 500 eV and Γ. They were interpolated to 4×4×4 wavevectors, with the long-ranged forces of the Born charges. A mode's diffusivity sums its couplings to the others by the heat flux, and we gave that sum's delta function a Gaussian's standard deviation of 1.6 meV, which is four spacings of the lower half of the modes. The modes have Bose–Einstein statistics, and the structure is frozen at every temperature. Anharmonicity, the long free paths of sound waves, any electrons' heat and a film's interfaces are left out.", "known_error": "It usually reads low, and it failed its check on films. For about 55 bulk oxide glasses at room temperature, it gave a median 0.8 of the measured value, and 0.65 to 1.1 for eight in ten. About a quarter of those were measured as diffusivities, which we multiplied by our own heat capacities. For 19 oxide and nitride films the median was 0.8 too, but that range was 0.5 to 1.6, and it predicted the changes between one laboratory's films no better than assuming none. In–Zn and In–Ga–Zn oxides read 0.45 to 0.75, and no oxide of Hf or Zr could be checked. Other temperatures are nearly unchecked, and the cold values can be much lower still, as Si₃N₄'s was at 100 K.", "at_300_k_w_per_m_k": 0.972, "along_x_y_and_z_at_300_k_w_per_m_k": [0.955, 0.966, 0.995], "by_temperature_w_per_m_k": {"100 K": 0.401, "150 K": 0.606, "200 K": 0.763, "250 K": 0.882, "300 K": 0.972, "400 K": 1.09, "500 K": 1.17, "600 K": 1.22}}, "dielectric_response": {"method": "Perturbation theory in r²SCAN+rVV10 by our DFT code, on a shifted 2×2×2 mesh, with the ions' part from the harmonic modes at Γ. One soft mode can dominate that part in a cell.", "known_error": "These weren't themselves checked against measurements. In 356 oxide cells both constants were a median 2% above those of a method in VASP, whose static constant erred by about 25% against measured oxides. That one was 1.6 to 1.8 times too high for five of nine films with much La or Zr, and only 0.4 to 0.6 of the four highest measured constants, those of Nb₂O₅, SrTa₂O₆, LaLuO₃ and a bismuth borate.", "electronic_dielectric_constant": 3.78, "static_dielectric_constant": 12.0, "mean_born_charges_e": {"Al": 2.7, "N": -2.44, "O": -2.07, "Si": 3.21, "Y": 3.72}}, "run_times": ["r²SCAN+rVV10 relaxation, perturbation theory with a field and Allen–Feldman sums in our DFT code (99 atoms): 394 s on 16 vCPUs (AMD EPYC)."]}